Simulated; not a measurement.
{"formula": "C3H8ON2", "space_group": "Fdd2", "property": "band gap under pressure", "method": {"name": "r²SCAN+rVV10, from cells of slightly less and more volume with the shape and atoms relaxed, at 0 K", "program": "dft", "known_error": "In our tests of r²SCAN on nine mostly stiff crystals without moments, the gap's dE/d ln V was on average 1.0 eV from the measured one and its dE/dP 7 meV per GPa, though a soft crystal's error per GPa can be many times that."}, "notes": ["Its molecules, chains or layers are only weakly bound to one another, so the modulus, and any slope per GPa, is rough.", "The remaining notes are on the crystal's structure and ground state.", "In a crystal of molecules, the gap in r²SCAN+rVV10 was typically 35 to 45% narrower than by G₀W₀ in our tests."], "caution": "Some of these results are doubtful; see the notes after them.", "values": {"gap_slope_with_pressure_meV_per_GPa": 179, "gap_slope_with_log_volume_eV": -2.15, "least_direct_gap_slope_with_log_volume_eV": -2.42, "hydrostatic_bulk_modulus_GPa": 12.0}, "structure": {"cell": {"a": 11.107, "b": 18.712, "c": 4.535}, "sites": [["C", "8a", 0, 0, 0], ["C", "16b", 0.0701, 0.1755, 0.2701], ["H", "16b", -0.0005, 0.1639, 0.4302], ["H", "16b", 0.0288, 0.2025, 0.0825], ["H", "16b", 0.0807, 0.4698, 0.8811], ["H", "16b", 0.1083, 0.1248, 0.1943], ["O", "8a", 0, 0, 0.7248], ["N", "16b", 0.0911, 0.4709, 0.6584]], "relaxed_in": "r²SCAN+rVV10", "starting_structure": "a measured one from the Crystallography Open Database"}, "ground_state": {"method": "r²SCAN+rVV10", "program": "dft", "energy_above_hull_meV_per_atom": 96, "band_gap_eV": 4.79, "magnetic_order": "none"}, "notes_on_the_results": {"notes": ["With 2% less and more volume (steps of 0.02 in ln V), and the shape and atoms relaxed, the pressure changes by +0.26 and −0.22 GPa, which is a bulk modulus of 12.0 GPa. Each 1% of volume changes a by 0.47%, b by 0.40% and c by 0.13%.", "The r²SCAN+rVV10 gap changes by +44 meV when squeezed and by −43 meV when stretched, so dE/d ln V is −2.15 eV and dE/dP is 179.0 meV per GPa.", "The least direct gap changes by +49 meV when squeezed and by −48 meV when stretched, so its dE/d ln V is −2.42 eV and its dE/dP is 201.5 meV per GPa.", "Its elastic constants didn't settle whether the structure is mechanically stable, and these results are for it with its symmetry kept.", "The remaining notes are on the crystal's structure and ground state.", "Its volume ends 8% smaller than in the measured structure from which it began. The calculation leaves out thermal and zero-point expansion.", "Another structure of this formula, one from the Materials Project in space group P2_1/c, made of separate C₃H₈ON₂ molecules whose atoms are bonded differently, lies 8 meV per atom below the crystal."]}, "run_times": {"this_property": ["r²SCAN+rVV10 relaxation in a fixed cell, 6 runs (28 atoms, 160 k-points): from 7 s (1 step) to 25 s (8 steps) on 16 vCPUs (AMD EPYC), summing to 94 s.", "r²SCAN+rVV10 single point with band energies, 3 runs (28 atoms, 48 k-points, bands at 31 k-points): 7 s each on 16 vCPUs (AMD EPYC), summing to 21 s.", "Together these used 31 vCPU-minutes."]}}